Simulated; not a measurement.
{"formula": "Ca2Ge3O8", "space_group": "C2/m", "property": "point defect", "of": {"defect": "Al on Ge's site", "site": ["Ge", "4h", 0, 0.2642, 0.5]}, "method": {"name": "HSE06 supercell at one k-point, with the atoms held where r²SCAN left them after a search in PBEsol, and corrected for its size", "program": "VASP 6.6.1, with our DFT code for the band gap and the permittivities, and pydefect 0.10.1 for the correction", "known_error": "Only two deep acceptors' levels were checked, which were 0.06 and 0.13 eV deeper than measured; it binds localised holes less deeply than our study in r²SCAN, by up to 2 eV in the widest gaps."}, "notes": ["Charges from +1 to −1 were calculated, in a supercell of 78 atoms whose images lie 9.8 Å apart. There, at one mean-value k-point, away from Γ, VASP relaxed nine defect structures with PBEsol, and then, with r²SCAN, the best at each charge that the defect held. A relaxation stops, often at its first step in the second functional, once it is predicted to gain under 4 meV more in the first or 8 meV in the second, and that gain is counted. One that runs out of steps may have up to 50 meV left. The size correction (after Kumagai and Oba) uses a static permittivity of 8.2 to 12.4 by axis. Of two sites it is on the one that is lowest at a charge of −1, by 0.01 eV in PBEsol. Its other charges were started only there, and on another site its levels may differ.", "Only the nearest neighbours are listed, so longer bonds may be left out.", "The remaining notes are on the crystal's structure and ground state.", "The gap in r²SCAN is typically 20 to 30% too narrow, by our tests."], "caution": "Some of these results are doubtful; see the notes after them.", "structure": {"cell": {"a": 11.143, "b": 5.88, "c": 4.92, "beta": 110.17}, "sites": [["Ca", "4i", 0.2771, 0, 0.8354], ["Ge", "2a", 0, 0, 0], ["Ge", "4h", 0, 0.2642, 0.5], ["O", "4i", 0.0972, 0, 0.4031], ["O", "4i", 0.3948, 0, 0.5387], ["O", "8j", 0.0983, 0.2205, 0.8899]], "relaxed_in": "r²SCAN", "starting_structure": "a calculated one from the Open Quantum Materials Database"}, "values": {"host_band_gap_eV": 5.06, "stable_charges": [0, -1], "further_charges_may_be_stable": true, "transition_levels": [{"charges": "0/-1", "above_valence_band_eV": 1.04, "below_conduction_band_eV": 4.02}]}, "ground_state": {"method": "r²SCAN", "program": "our DFT code", "energy_above_hull_meV_per_atom": 18, "magnetic_order": "none"}, "notes_on_the_results": {"notes": ["VASP then ran HSE06 on three of the defect's structures and on the perfect cell, with the atoms held. Those are the states that were stable in r²SCAN or might become so, and the hybrid hasn't tested any other charge. The valence-band top is the perfect cell's highest level, moved by r²SCAN's step from its k-point to the true top, and the gap of 5.1 eV is HSE06's by our DFT code.", "As the Fermi level rises through the gap, the defect's charge goes from 0 to −1. (0/−1) lies 1.04 eV above the valence-band top and 4.02 eV below the conduction-band bottom. No positive state was found to be stable in the gap (but no starting structure put a second hole into the first one's distortion).", "Counting from the valence-band top, the study from r²SCAN's energies, in the same gap, has (0/−1) at 1.62 eV. That study's energy at a charge of 0 isn't plain r²SCAN's, whose self-interaction tends to spread a carrier. The trapped hole's energy is taken from its orbital, as calculated in the same structure without that carrier.", "At a charge of −1, it has 6 O at 1.87 to 2.06 Å, where Ge had 6 O at 1.87 to 2.04 Å. At a charge of 0, with one unpaired electron and 76% of the atoms' spin on one O, it has 6 O at 1.85 to 2.08 Å, where Ge had 6 O at 1.87 to 2.04 Å.", "With self-interaction taken out, the study in r²SCAN traps a hole 1.62 eV from the valence-band top, at a charge of 0. Methods can differ by half an eV or more on such a carrier, even on one structure.", "HSE06 often makes so wide a gap too narrow, by a few tenths of an eV or, in the widest, by over 2 eV, so levels may lie further from one edge or both than is given, and one just inside the true gap may be missed."]}, "run_times": {"this_property": ["Our DFT code, r²SCAN single point (13 atoms, 60 k-points): 5 s on 4 vCPUs (Intel Xeon).", "Our DFT code, HSE06 single point with band energies (13 atoms, 32 k-points, bands at 4 k-points): 42 s on 16 vCPUs (AMD EPYC).", "Our DFT code, r²SCAN single point with band energies (13 atoms, 135 k-points, bands at 4 k-points): 11 s on 4 vCPUs (AMD EPYC).", "Our DFT code, r²SCAN DFPT Γ-point phonons, permittivity and Born charges with their ground state (13 atoms, 60 k-points, further k-points of its own for the field's response): 46 s on 4 vCPUs (Intel Xeon 6975P-C).", "pydefect, finite-size charge corrections, 18 runs: 2 to 4 s each on 4 vCPUs (AMD EPYC), summing to 49 s.", "Its runs, timed or not, include those on the perfect crystal, and the semilocal search for the defect's structures."]}}